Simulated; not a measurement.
{"formula": "YCu2Se3", "space_group": "C2/m", "property": "orbital make-up of the electronic states", "method": {"name": "r²SCAN, with Löwdin's projections of the states", "program": "our DFT code", "known_error": "In our tests on 61 crystals, our DFT code and VASP agreed within 0.05 eV on a centre and 1 point on a share nine times in ten, but another choice of orbitals often changes a share by 10 to 60% of itself, and typically moves a centre by 0.1 eV, or by 0.3 for an early metal's d and 0.7 for a metal's p."}, "notes": ["Our DFT code projects the states on free atoms' orbitals, made orthogonal by Löwdin's method, and our own script averages over energy, so counts and shares are approximate.", "A shell's centre is the mean energy of the middle 80% of its filled states, over all its element's atoms, and its marks are the means around their 10% and 90% points. Its count includes its share of the bonds, so a formally empty shell has one too.", "Energies are from the Fermi level, and states are counted down to −12 eV, or −17 for Y 4d and Se 4p. A shell may have gaps between its marks, so its centre is a mean and needn't be a level. Weight in a distant band can pull a mark far out, and the centre too.", "Densities of states are of both spins, and are converged to about 5%, except beside narrow peaks and in dips. Those at the Fermi level are averaged over about 0.1 eV, so beside a steep edge they take in its tail.", "The rest of the states lies in shells that aren't named, such as most elements' outer s, or in no orbital, as between the atoms. Most metals' empty p shells aren't projected on, so their neighbours' counts and shares take in part of that weight.", "The d shell of Y is wide enough to take in part of the neighbours' states, so its weight in the filled states and at the Fermi level can be too high.", "These states are calculated without spin–orbit coupling, which would split Se 4p."], "structure": {"cell": {"a": 20.595, "b": 3.971, "c": 6.848, "beta": 99.63}, "sites": [["Y", "4i", 0.1511, 0, 0.0038], ["Cu", "4i", 0.2091, 0, 0.4248], ["Cu", "4i", 0.4499, 0, 0.8273], ["Se", "4i", 0.0919, 0, 0.3507], ["Se", "4i", 0.2569, 0, 0.7691], ["Se", "4i", 0.4316, 0, 0.172]], "relaxed_in": "r²SCAN", "starting_structure": "a calculated one from the Alexandria database"}, "values": {"filled_shells": {"Y 4d": {"electrons_per_atom": 1.9, "centre_eV": null, "lower_mark_eV": null, "upper_mark_eV": -0.6}, "Cu 3d": {"electrons_per_atom": 9.7, "centre_eV": -2.2, "lower_mark_eV": -3.6, "upper_mark_eV": -0.8}, "Se 4p": {"electrons_per_atom": 4.7, "centre_eV": -2.76, "lower_mark_eV": -4.7, "upper_mark_eV": -0.5}}, "states_at_the_fermi_level_per_eV_per_atom": 0.63, "mean_states_per_eV_per_atom_in_ranges_from_the_fermi_level": {"−1.5 to 0 eV": 1.02, "−0.3 to 0 eV": 0.82, "0 to 0.3 eV": 0.45, "0 to 1.5 eV": 0.11}, "shares_at_the_fermi_level_percent": {"Se 4p": 58, "Cu 3d": 33, "Y 4d": 5, "the rest": 4}, "states_at_the_fermi_level_per_eV_per_atom_of_its_element": {"Y 4d": 0.21, "Cu 3d": 0.63, "Se 4p": 0.73}}, "ground_state": {"method": "r²SCAN", "program": "our DFT code", "energy_above_hull_meV_per_atom": 90, "magnetic_order": "none"}, "notes_on_the_results": {"notes": ["Part of Y 4d lies far down, among the s bands, which pull its lower mark down to −10.9 eV, and can pull its centre too, which comes out at −3.20 eV, so neither is given as a value.", "Within 1.5 eV of the Fermi level the density of states, per eV and atom and averaged over about 0.1 eV, is highest (1.38) at the lower end of that range. Within 1.5 eV of the Fermi level it is lowest (0.000) at +1.20 eV."]}, "run_times": {"this_property": ["Our DFT code, r²SCAN single point with density of states (12 atoms, 486 k-points, 2,890-point k-mesh for the density of states): 77 s on 16 vCPUs (AMD EPYC)."]}}